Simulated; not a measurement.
{"title": "Later ligand exchange, on amorphous SiO₂ with 4.1 OH per nm²: first Hf(NEtMe)₄ binds at O–H and loses NEtMe as HNEtMe; and in this step the grafted group loses NEtMe as HNEtMe to another O–H", "sort": "later ligand exchange", "process": "Steps of this sort occur in a precursor's half-cycle of atomic layer deposition. These molecules and this surface are one of many combinations that were calculated for comparison, and need not be a working process.", "equation": "O–H* + O–Hf(NEtMe)₃* → (O)₂Hf(NEtMe)₂* + HNEtMe", "notation": "A star marks what is bound to the surface. The atoms before a grafted atom count the surface's hydrogens that its ligands have taken, and it may be bonded to more. NEtMe is ethylmethylamido.", "surface": "amorphous SiO₂ with 4.1 OH per nm², carrying the product of O–H* + Hf(NEtMe)₄ → O–Hf(NEtMe)₃* + HNEtMe. Its Hf atom is bonded to one O of the face's own", "molecules": ["Hf(NEtMe)₄, tetrakis(ethylmethylamido)hafnium (TEMAH)", "HNEtMe, ethylmethylamine"], "series": [{"series": "on several surfaces: first Hf(NEtMe)₄ binds at X–H and loses NEtMe as HNEtMe; and in this step the grafted group loses NEtMe as HNEtMe to another X–H", "what_changes": "the surface", "here": "amorphous SiO₂ with 4.1 OH per nm²"}, {"series": "on amorphous SiO₂ with 4.1 OH per nm²: first M(NEtMe)₄ binds at O–H and loses NEtMe as HNEtMe; and in this step the grafted group loses NEtMe as HNEtMe to another O–H", "what_changes": "the central atom M", "here": "Hf"}, {"series": "on amorphous SiO₂ with 4.1 OH per nm²: first HfL₄ binds at O–H and loses L as HL; and in this step the grafted group loses L as HL to another O–H", "what_changes": "the ligand L", "here": "NEtMe"}, {"series": "on amorphous SiO₂ with 4.1 OH per nm²: Hf(NEtMe)₄ loses one NEtMe after another, the first as it arrives from the gas", "what_changes": "the number of ligands already lost", "here": 1}], "method": {"slab": "The slab was cut from a glass that the learned potential PET-MAD-S 1.6 quenched from the melt, and that r²SCAN+rVV10 relaxed to zero stress. Its lower part is held, and the cut bonds there are capped with H or OH. That potential chose which silanols to condense, and annealed the top, and r²SCAN+rVV10 then chose among several forms. This is one patch of 1.5 nm² of one glass, whose sites differ from each other and from other patches'. It has strained small rings, and hollows about 5 Å deep. The first exchange was kept to silanols with another Si's within 3.2 Å, so that a second is in reach. For this record DFT relaxed all but the 34 held atoms of the slab's 137 (HfSi₂₉C₉H₃₅N₃O₆₀), in a periodic cell of 12.05 by 12.04 Å at 91° (1.45 nm²) that is 30 Å high.", "dft": "Plane-wave PAW DFT in our DFT code, with a cutoff of 540 eV (around which the plane waves fade out), the Γ point alone, Gaussian smearing of 0.01 eV and a dipole correction. Each gas is one molecule in a box, at the same cutoff. Structures were converged on r²SCAN+rVV10's own forces, to 0.03 eV/Å unless a doubt says otherwise, by our optimiser, in which a learned potential only chooses the next point. Each energy is then a single point with a search for lower electronic states, magnetic ones included. The values in HSE06-D3(BJ), rev-vdW-DF2, RPBE and ωB97M-V are such single points on r²SCAN+rVV10's structures, and not those methods' own minima or saddles. RPBE has no dispersion term, so can put a state that dispersion binds, as it does a large adsorbed molecule, far too high.", "search": "Paths were searched with the potential PET-MAD (PET-MAD-S 1.6, learned from r²SCAN without spin), with D3(BJ) added. From 6 choices of reacting atoms it relaxed 352 poses with the bonds half made, tried to climb from 34 of them to saddles, and drove the bonds from 20 other starts, and found 46 paths, repeats included. A second learned potential made 192 further searches for saddles. 7 of the lowest paths were then tried in DFT. The record gives one that runs downhill from the gas if there is one, and otherwise the lowest, preferring those without side reactions. Each saddle has a negative curvature in DFT, and was followed down on both sides. A lower path, or another reaction altogether, may exist.", "zero_point_terms": "They are harmonic, from the vibrations of 19 atoms at and around the reacting bonds, with all the others held. Each is for r²SCAN+rVV10's own states, and needn't suit a method whose value is between others.", "warnings": "The optimiser's points go through the program's interface for dynamics, which can warn of a trajectory's energy whenever the search jumps to an unrelated structure. A real change of electronic state at a given structure shows against its single point, and is then listed as a doubt."}, "known_errors": ["This sort of step missed our check against measurements. Against 4 measured apparent activation energies, of silanes with silica's OH and of water with Al–CH₃, with zero-point terms added, r²SCAN+rVV10 was off by 0.27 eV on average (31% of their mean size), and too low in 2. On the same structures the error was 0.26 eV (30%) in HSE06-D3(BJ), 0.28 eV (33%) in rev-vdW-DF2, 0.48 eV (56%) in RPBE. Of 5 differences over 0.3 eV between those cases, r²SCAN+rVV10 had the right sign in 3, and was off by 0.45 eV (55%) on average. One reference was measured in supercritical CO₂, and one is our slope through two measured rates. No barrier of a metal precursor, or on a nitride, was checked. As a rough test of energies, one molecule's ligand exchanges in r²SCAN+rVV10 released this share of a whole cycle's measured heat, which includes the film's condensation: 72% for Al₂O₃.", "In 97 random steps of this kind, searched with one potential, a second search with twice the tries found a path more than 0.1 eV lower, or one with no barrier, in 16, where barriers averaged 0.9 eV. Three slower ones hadn't ended, and neither search can find a mechanism that wasn't among its routes.", "On our structures, mostly of non-metals, VASP's single points repeated 133 of r²SCAN+rVV10's barriers to 0.008 eV on average (1% of their mean size), and 159 reaction energies to 0.012 eV (1%). A finer k-mesh moved such values by under 0.01 eV on average (under 1%), and by 0.17 eV at most.", "Energies are electronic ones, extrapolated to no smearing, with no zero-point, thermal or entropy terms and no spin–orbit coupling. They hold for this slab and coverage, and the slab's size wasn't varied for this case."], "doubts": ["Some of these results are doubtful; see the notes after them."], "reacting_bonds": {"site_and_mechanism": "at an OH bonded to one Si, with that group's own hydrogen", "bonds_to_form": ["H93–N116", "Hf101–O92"], "bonds_to_break": ["O92–H93"], "bonds_free_to_break_or_stay": ["Hf101–N116"]}, "outcome": "One saddle was found on the path. The path's largest rise is from the path's end to the products apart.", "values": [{"quantity": "barrier", "definition": "The energy of the saddle less that of the surface before the step.", "eV": {"r²SCAN+rVV10": 0.16, "HSE06-D3(BJ)": 0.15, "rev-vdW-DF2": 0.1, "RPBE": 0.16, "ωB97M-V": 0.26}, "agreement": "The slab's 4 methods with dispersion span 0.16 eV, or 100% of r²SCAN+rVV10's value.", "zero_point_term_to_add_eV": {"r²SCAN+rVV10": -0.1}}, {"quantity": "reverse barrier", "definition": "The energy of the saddle less that of the path's end.", "eV": {"r²SCAN+rVV10": 0.83, "HSE06-D3(BJ)": 0.79, "rev-vdW-DF2": 0.75, "RPBE": 0.64, "ωB97M-V": 1.02}, "agreement": "The slab's 4 methods with dispersion span 0.27 eV, or 33% of r²SCAN+rVV10's value.", "zero_point_term_to_add_eV": {"r²SCAN+rVV10": -0.18}}, {"quantity": "largest rise", "definition": "Each method's own largest rise from one state to a later one, between the reactants and the products, among the states that it calculated. In r²SCAN+rVV10 it's from the path's end to the products apart.", "eV": {"r²SCAN+rVV10": 0.62, "HSE06-D3(BJ)": 0.53, "rev-vdW-DF2": 0.53, "RPBE": 0.16, "ωB97M-V": 0.69}, "agreement": "The slab's 4 methods with dispersion span 0.16 eV, or 26% of r²SCAN+rVV10's value.", "zero_point_term_to_add_eV": {"r²SCAN+rVV10": -0.08}}, {"quantity": "reaction energy", "definition": "The energy of the products apart less that of the surface before the step. It's negative where the step releases energy. The surface after was relaxed from this path's end, and may not be in its lowest form.", "eV": {"r²SCAN+rVV10": -0.06, "HSE06-D3(BJ)": -0.1, "rev-vdW-DF2": -0.12, "RPBE": -0.84, "ωB97M-V": -0.07}, "agreement": "The slab's 4 methods with dispersion agree on the sign, and span 0.06 eV. RPBE, without dispersion, has the same sign as r²SCAN+rVV10.", "zero_point_term_to_add_eV": {"r²SCAN+rVV10": -0.01}}, {"quantity": "reaction energy before anything leaves", "definition": "The energy of the path's end less that of the surface before the step.", "eV": {"r²SCAN+rVV10": -0.68, "HSE06-D3(BJ)": -0.64, "rev-vdW-DF2": -0.65, "RPBE": -0.48, "ωB97M-V": -0.76}, "agreement": "The slab's 4 methods with dispersion agree on the sign, and span 0.12 eV, or 18% of r²SCAN+rVV10's value. RPBE, without dispersion, has the same sign as r²SCAN+rVV10.", "zero_point_term_to_add_eV": {"r²SCAN+rVV10": 0.08}}, {"quantity": "desorption energy of what leaves", "definition": "The energy of the products apart less that of the path's end. It includes the surface's relaxation afterwards, and no barrier to it was searched for.", "eV": {"r²SCAN+rVV10": 0.62, "HSE06-D3(BJ)": 0.53, "rev-vdW-DF2": 0.53, "RPBE": -0.36, "ωB97M-V": 0.69}, "agreement": "The slab's 4 methods with dispersion agree on the sign, and span 0.16 eV, or 26% of r²SCAN+rVV10's value. RPBE, without dispersion, has the opposite sign to r²SCAN+rVV10.", "zero_point_term_to_add_eV": {"r²SCAN+rVV10": -0.08}}], "rate_constants": {"about": "log₁₀ of rates in s⁻¹ over one saddle at one site, by harmonic transition-state theory. Each takes its method's energies, and r²SCAN+rVV10's quantum vibrations of the atoms that the zero-point terms cover, with those under 50 cm⁻¹ raised to that. The spread is that of the methods with dispersion. It isn't the whole error, since tunnelling, other paths, anharmonic motion and the other atoms' entropy are left out. None is given where a barrier is too low for the theory, or from a molecule that the method binds by under 3kT. They haven't been checked against measurements, and aren't rates of growth or etching.", "tables": [{"of": "From the surface before the step over the saddle. Another stretch of the step rises by more than this barrier, so the whole step can be slower.", "rates": [{"celsius": 100, "log10_per_second": {"r²SCAN+rVV10": null, "HSE06-D3(BJ)": null, "rev-vdW-DF2": null, "RPBE": null, "ωB97M-V": 11.0}}, {"celsius": 200, "log10_per_second": {"r²SCAN+rVV10": null, "HSE06-D3(BJ)": null, "rev-vdW-DF2": null, "RPBE": null, "ωB97M-V": 11.5}}, {"celsius": 300, "log10_per_second": {"r²SCAN+rVV10": null, "HSE06-D3(BJ)": null, "rev-vdW-DF2": null, "RPBE": null, "ωB97M-V": 11.8}}, {"celsius": 400, "log10_per_second": {"r²SCAN+rVV10": null, "HSE06-D3(BJ)": null, "rev-vdW-DF2": null, "RPBE": null, "ωB97M-V": 12.1}}]}, {"of": "Backwards from the path's end over the saddle. The molecule can desorb instead, so this doesn't rank gases by how readily they react.", "rates": [{"celsius": 100, "log10_per_second": {"r²SCAN+rVV10": 3.9, "HSE06-D3(BJ)": 4.5, "rev-vdW-DF2": 5.0, "RPBE": null, "ωB97M-V": 1.4}, "spread_in_decades": 3.6}, {"celsius": 200, "log10_per_second": {"r²SCAN+rVV10": 5.8, "HSE06-D3(BJ)": 6.3, "rev-vdW-DF2": 6.7, "RPBE": null, "ωB97M-V": 3.9}, "spread_in_decades": 2.8}, {"celsius": 300, "log10_per_second": {"r²SCAN+rVV10": 7.1, "HSE06-D3(BJ)": 7.5, "rev-vdW-DF2": 7.8, "RPBE": null, "ωB97M-V": 5.5}, "spread_in_decades": 2.3}, {"celsius": 400, "log10_per_second": {"r²SCAN+rVV10": 8.0, "HSE06-D3(BJ)": 8.4, "rev-vdW-DF2": 8.6, "RPBE": null, "ωB97M-V": 6.6}, "spread_in_decades": 2.0}]}]}, "notes": ["A separate search over sites and conformers found no product of this equation alone that lies more than 0.05 eV below this path's."], "states": {"about": "All of these are r²SCAN+rVV10's, unless a key names another method. An atom's number is its place in the cell, and a bonded neighbour is any atom within about 1.3 times the sum of the covalent radii, which at a saddle can be a mere contact. Energies count from the surface before the step, with any arriving gas far away. An imaginary wavenumber is from DFT's curvature along a direction that the optimiser's model gave, so its size is a lower limit. A slab's gap and edges are those of the whole thin slab at its k-points, surface states and underside included, so they aren't the material's own. Where a molecule has no bound empty level, its LUMO is a state of its box. The dipole is the whole cell's, and is positive where its positive end is on top.", "in_order": [{"state": "the surface before the step", "is": "a minimum", "energy_eV": 0.0, "lengths_Å": {"H93–N116": 1.8, "Hf101–O92": 4.1, "O92–H93": 0.99, "Hf101–N116": 2.08}, "bonded_neighbours_Å": {"O92": "H93 0.99, Si71 1.60", "H93": "O92 0.99", "Hf101": "N104 2.01, N128 2.01, N116 2.08, O100 2.02", "N116": "C117 1.46, C115 1.46, Hf101 2.08"}, "bader_charges_e": {"O92": -1.5, "H93": 0.62, "Hf101": 2.46, "N116": -1.28}, "gap_eV": {"r²SCAN+rVV10": 3.83, "HSE06-D3(BJ)": 4.68}, "band_edges_from_the_vacuum_eV": {"r²SCAN+rVV10": {"highest_filled": -5.12, "lowest_empty": -1.28}, "HSE06-D3(BJ)": {"highest_filled": -5.73, "lowest_empty": -1.05}}, "dipole_e_Å": 0.03}, {"state": "the path's start", "is": "a minimum", "energy_eV": 0.01, "lengths_Å": {"H93–N116": 1.76, "Hf101–O92": 3.73, "O92–H93": 1.0, "Hf101–N116": 2.06}}, {"state": "the saddle", "is": "a saddle", "energy_eV": 0.16, "lengths_Å": {"H93–N116": 1.28, "Hf101–O92": 3.16, "O92–H93": 1.2, "Hf101–N116": 2.14}, "angles_deg": {"O92–H93–N116": 167, "Hf101–N116–H93": 92, "H93–O92–Hf101": 49, "N116–Hf101–O92": 51}, "imaginary_wavenumber_per_cm": 569, "bonded_neighbours_Å": {"O92": "H93 1.20, Si71 1.58", "H93": "O92 1.20, N116 1.28", "Hf101": "N104 1.99, N128 1.99, N116 2.14, O100 2.01", "N116": "H93 1.28, C117 1.47, C115 1.47, Hf101 2.14"}, "bader_charges_e": {"O92": -1.55, "H93": 0.57, "Hf101": 2.46, "N116": -1.26}, "gap_eV": {"r²SCAN+rVV10": 4.12, "HSE06-D3(BJ)": 4.99}, "dipole_e_Å": 0.21}, {"state": "the path's end", "is": "a minimum", "energy_eV": -0.68, "lengths_Å": {"H93–N116": 1.02, "Hf101–O92": 2.13, "O92–H93": 2.13, "Hf101–N116": 2.34}, "bonded_neighbours_Å": {"O92": "Si71 1.59, Hf101 2.13", "H93": "N116 1.02", "Hf101": "N128 2.00, N104 2.07, N116 2.34, O100 2.04, O92 2.13", "N116": "H93 1.02, C117 1.47, C115 1.49, Hf101 2.34"}, "bader_charges_e": {"O92": -1.57, "H93": 0.4, "Hf101": 2.54, "N116": -1.11}, "gap_eV": {"r²SCAN+rVV10": 3.51, "HSE06-D3(BJ)": 4.36}, "dipole_e_Å": 0.28}, {"state": "the surface after the step", "is": "a minimum", "lengths_Å": {"Hf101–O92": 2.01}, "bonded_neighbours_Å": {"O92": "Si71 1.60, Hf101 2.01", "Hf101": "N128 1.99, N104 1.99, O92 2.01, O100 2.03, C105 2.83"}, "bader_charges_e": {"O92": -1.53, "Hf101": 2.5}, "gap_eV": {"r²SCAN+rVV10": 3.83, "HSE06-D3(BJ)": 4.72}, "band_edges_from_the_vacuum_eV": {"r²SCAN+rVV10": {"highest_filled": -5.53, "lowest_empty": -1.69}, "HSE06-D3(BJ)": {"highest_filled": -6.18, "lowest_empty": -1.45}}, "dipole_e_Å": -0.26}, {"state": "the leaving gas", "is": "a molecule of C₃H₉N", "lengths_Å": {"H93–N116": 1.01}, "bonded_neighbours_Å": {"H93": "N116 1.01", "N116": "H93 1.01, C117 1.45, C115 1.45"}, "bader_charges_e": {"H93": 0.33, "N116": -1.03}, "homo_lumo_gap_eV": {"r²SCAN+rVV10": 5.15, "HSE06-D3(BJ)": 5.6}}]}, "structures": {"about": "Positions in Å of the reacting groups and the atoms that hold them, with the vacuum along +z. The slab is periodic in its plane, so two bonded atoms may be printed a cell apart. The minima and saddles are r²SCAN+rVV10's.", "the path's start": "Si71 10.31 0.71 14.51; O92 11.24 0.77 15.80; H93 11.17 1.52 16.47; O100 11.27 5.22 15.74; Hf101 12.46 4.11 16.92; N104 13.07 5.40 18.34; C114 9.18 1.46 18.50; C115 9.90 2.79 18.31; N116 11.26 2.68 17.79; C117 12.16 1.93 18.68; H118 9.68 0.84 19.25; H119 9.14 0.90 17.56; H120 8.16 1.63 18.82; H121 9.32 3.41 17.62; H122 9.92 3.32 19.28; H123 13.21 2.14 18.43; H124 12.04 0.84 18.57; H125 12.00 2.21 19.73; N128 14.13 3.36 16.11", "the saddle": "Si71 10.34 0.79 14.56; O92 11.27 1.03 15.81; H93 11.10 1.64 16.83; O100 11.26 5.12 15.66; Hf101 12.36 3.84 16.76; N104 13.00 5.07 18.19; C114 8.99 1.45 18.60; C115 9.80 2.70 18.31; N116 11.17 2.42 17.84; C117 12.01 1.76 18.84; H118 9.40 0.89 19.45; H119 8.98 0.79 17.73; H120 7.96 1.72 18.83; H121 9.28 3.27 17.53; H122 9.85 3.34 19.20; H123 13.05 1.76 18.51; H124 11.72 0.71 18.97; H125 11.96 2.27 19.80; N128 14.09 3.17 16.03", "the path's end": "Si71 10.34 0.97 14.58; O92 11.20 1.53 15.80; H93 11.11 1.18 17.90; O100 11.16 4.90 15.52; Hf101 12.02 3.35 16.55; N104 12.56 4.67 18.05; C114 8.71 1.45 18.78; C115 9.67 2.54 18.34; N116 11.10 2.12 18.31; C117 11.72 2.10 19.64; H118 8.93 1.09 19.79; H119 8.77 0.60 18.09; H120 7.69 1.82 18.76; H121 9.38 2.85 17.33; H122 9.61 3.41 18.99; H123 12.75 1.77 19.55; H124 11.19 1.43 20.33; H125 11.72 3.11 20.04; N128 13.89 2.97 15.99"}, "notes_on_the_results": {"doubts": ["The step draws O100 and O92, which are to hold Hf101, from 4.5 to 3.6 Å apart. Its energies include any strain of that, and may be far lower at a closer pair."]}, "run_times": ["search for the lowest product with the learned potential PET-MAD and D3(BJ), 2 runs (137 to 150 atoms): 771 to 1,157 s each on 16 vCPUs (AMD EPYC, Intel Xeon).", "first guesses at the step's saddles with the learned potential PET-MAD and D3(BJ), 2 runs (137 to 150 atoms): 631 to 732 s each on 16 vCPUs (AMD EPYC, Intel Xeon).", "relaxations with a learned potential, and not DFT, 2 runs (124 to 137 atoms): 15 to 62 s each on one shared H100.", "checks of the proposed structures with the learned potential PET-MAD and D3(BJ), 3 runs (137 to 150 atoms): 146 to 213 s each on 8 vCPUs (AMD EPYC, Intel Xeon).", "r²SCAN+rVV10 relaxation in our DFT code, with the learned potential PET-MAD choosing the steps, 12 runs (101 to 137 atoms): 30 to 133 s each on 16 vCPUs (AMD EPYC).", "r²SCAN+rVV10 single point in our DFT code, with a search for lower electronic states, 15 runs (101 to 137 atoms): 40 to 136 s each on 16 vCPUs (AMD EPYC).", "r²SCAN+rVV10 relaxation of a molecule in our DFT code, with the learned potential PET-MAD choosing the steps (49 atoms): 60 s on 16 vCPUs (AMD EPYC).", "r²SCAN+rVV10 single point of a molecule in our DFT code, with a search for lower electronic states (49 atoms): 68 s on 16 vCPUs (AMD EPYC).", "search for the step's paths with the learned potential PET-MAD and D3(BJ) (137 atoms): 9,924 s on 16 vCPUs (AMD EPYC).", "searches for saddles and their ends with a learned potential, and not DFT, 3 runs (137 atoms): 36 to 208 s each on one shared H100.", "turning groups about their bonds, with no energies: 2 s on 4 vCPUs (Intel Xeon).", "r²SCAN+rVV10 search for saddles and their ends in our DFT code, with the learned potential PET-MAD choosing the steps (137 atoms): 2,512 s on 16 vCPUs (AMD EPYC).", "r²SCAN+rVV10 relaxation of a molecule in our DFT code, with the learned potential PET-MAD choosing the steps, 2 runs (13 atoms): 24 to 34 s each on 8 vCPUs (AMD EPYC).", "r²SCAN+rVV10 single point of a molecule in our DFT code, with a search for lower electronic states, 2 runs (13 atoms): 31 to 39 s each on 8 vCPUs (AMD EPYC).", "rev-vdW-DF2 single point of a molecule in our DFT code, with a search for lower electronic states (13 atoms): 39 s on 8 vCPUs (AMD EPYC).", "RPBE single point of a molecule in our DFT code, with a search for lower electronic states (13 atoms): 20 s on 8 vCPUs (AMD EPYC).", "HSE06-D3(BJ) single point of a molecule in our DFT code, with a search for lower electronic states (13 atoms): 33 s on 8 vCPUs (AMD EPYC).", "ωB97M-V single point of a molecule in our DFT code, with a search for lower electronic states (13 atoms): 85 s on 8 vCPUs (AMD EPYC).", "rev-vdW-DF2 single point in our DFT code, with a search for lower electronic states (137 atoms): 53 s on 16 vCPUs (AMD EPYC).", "RPBE single point in our DFT code, with a search for lower electronic states (137 atoms): 38 s on 16 vCPUs (AMD EPYC).", "HSE06-D3(BJ) single point in our DFT code, with a search for lower electronic states (137 atoms): 13 s on one H200.", "ωB97M-V single point in our DFT code, with a search for lower electronic states (137 atoms): 42 s on one H200.", "rev-vdW-DF2 single points on 3 structures in our DFT code, with a search for lower electronic states (137 atoms): 208 s on 16 vCPUs (AMD EPYC).", "RPBE single points on 3 structures in our DFT code, with a search for lower electronic states (137 atoms): 175 s on 16 vCPUs (AMD EPYC).", "HSE06-D3(BJ) single points on 3 structures in our DFT code, with a search for lower electronic states (137 atoms): 39 s on one H200.", "ωB97M-V single points on 3 structures in our DFT code, with a search for lower electronic states (137 atoms): 86 s on one H200.", "r²SCAN+rVV10 force constants by finite differences in our DFT code, 4 runs (124 to 137 atoms): 301 to 1,469 s each on 16 vCPUs (AMD EPYC).", "r²SCAN+rVV10 force constants by finite differences in our DFT code (13 atoms): 392 s on 8 vCPUs (AMD EPYC)."]}